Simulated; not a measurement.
{"formula": "CuWO4", "space_group": "P-1", "property": "phonon spectrum", "method": {"name": "harmonic phonons by finite displacements in r²SCAN", "program": "The DFT code for the forces and phonopy 4.13 for the interpolation, with our own scripts for the force constants and sums", "known_error": "In our tests of r²SCAN on magnetic insulators, mostly with a U, the highest optical frequency at Γ, without any longitudinal shift, was typically 1% from the measured one and at worst 35% (17 crystals), and the entropy, which lacks the spins' part, up to 22% too low (4)."}, "notes": ["The force constants are from frozen waves at 8 distinct wavevectors, on a superlattice that is at least 10 Å across.", "The LO–TO splitting is from Born charges and ε∞ found by perturbation theory with PBEsol+U, on the crystal as relaxed in PBEsol+U, with a U of 7 eV on Cu and 6.2 eV on W, so the longitudinal modes and the highest frequency are less sure than the rest.", "The optical frequencies at Γ are without the shift of the longitudinal modes.", "The sums over the modes are given whether or not the crystal survives to each temperature, and leave out anharmonicity, thermal expansion and the spins' part.", "An instability between the calculated wavevectors could be missed, as could a weak one to a uniform strain.", "The Debye temperature is that of a Debye spectrum with the same mean frequency, and can lie far from the usual one, which rests on the sound waves.", "The dispersion's lines are in the reciprocal axes of the conventional cell, and run from Γ up to the wave that doubles the primitive cell. A point with * is interpolated, which is least sure for the lowest branches, and can make a real mode imaginary. At ζ = 0 the longitudinal modes have their shift for that direction.", "Wavevectors q are in the reciprocal axes of the conventional cell.", "The values leave out spin–orbit coupling.", "The remaining notes are on the crystal's structure and ground state.", "A crystal with this formula and space group has been made, but this one began from another, predicted structure, and needn't have the same arrangement of atoms.", "r²SCAN can choose the wrong magnetic order, or give one to a crystal that really has none."], "caution": "The crystal's structure or ground state is in some doubt; see the notes after the results.", "structure": {"cell": {"a": 5.166, "b": 5.401, "c": 5.785, "alpha": 113.82, "beta": 91.98, "gamma": 97.29}, "sites": [["Cu", "2i", 0.2365, 0.0452, 0.1507], ["W", "2i", 0.2403, 0.4574, 0.8057], ["O", "2i", 0.086, 0.7248, 0.2054], ["O", "2i", 0.1637, 0.774, 0.7983], ["O", "2i", 0.3282, 0.2667, 0.5035], ["O", "2i", 0.3986, 0.3105, 0.0307]], "relaxed_in": "r²SCAN", "starting_structure": "a calculated one from the Open Quantum Materials Database"}, "values": {"has_imaginary_modes": false, "highest_frequency_cm-1": 1015, "optical_frequencies_at_gamma_cm-1": [81, 121, 125, 146, 159, 183, 191, 216, 223, 242, 245, 251, 276, 296, 303, 304, 357, 369, 375, 410, 420, 455, 484, 506, 568, 589, 688, 713, 724, 777, 807, 942, 954], "highest_longitudinal_frequency_at_gamma_cm-1": 1012, "frequencies_at_zone_boundary_cm-1": {"q = (0, 1/2, 0)": [43, 75, 97, 100, 107, 130, 144, 160, 163, 166, 218, 222, 233, 253, 261, 287, 291, 301, 307, 327, 370, 378, 424, 436, 456, 484, 512, 566, 592, 706, 719, 745, 806, 812, 961, 966], "q = (0, 0, 1/2)": [44, 59, 99, 112, 113, 128, 150, 154, 177, 184, 206, 218, 252, 258, 266, 276, 288, 303, 317, 324, 378, 392, 410, 431, 455, 473, 506, 568, 612, 688, 706, 727, 795, 811, 957, 1001], "q = (1/2, 0, 0)": [61, 65, 80, 91, 118, 125, 145, 154, 175, 178, 207, 230, 244, 250, 280, 284, 296, 321, 324, 357, 361, 369, 411, 420, 452, 482, 529, 563, 638, 691, 714, 733, 780, 850, 948, 948], "q = (1/2, 1/2, 0)": [62, 90, 92, 106, 118, 135, 138, 140, 164, 170, 191, 232, 244, 244, 263, 274, 298, 312, 316, 344, 370, 394, 417, 418, 475, 476, 509, 564, 610, 706, 720, 748, 805, 808, 958, 963], "q = (0, 1/2, 1/2)": [65, 73, 76, 103, 126, 135, 150, 162, 182, 201, 208, 213, 238, 258, 262, 264, 272, 282, 328, 338, 369, 384, 411, 440, 453, 474, 512, 567, 601, 713, 739, 762, 778, 828, 945, 960], "q = (1/2, 1/2, 1/2)": [67, 81, 85, 102, 107, 131, 144, 176, 179, 190, 218, 224, 234, 242, 250, 270, 279, 292, 337, 339, 362, 385, 421, 441, 463, 471, 500, 565, 635, 706, 734, 756, 789, 811, 949, 952], "q = (1/2, 0, 1/2)": [81, 84, 101, 113, 122, 125, 141, 154, 168, 182, 199, 229, 241, 268, 268, 272, 311, 314, 323, 330, 373, 400, 419, 420, 452, 462, 519, 561, 606, 691, 716, 724, 786, 821, 966, 970]}, "dispersion_cm-1": {"(ζ, 0, 0)": {"ζ = 0": [0, 0, 0, 81, 121, 126, 146, 159, 184, 191, 216, 227, 245, 251, 268, 278, 303, 303, 318, 357, 369, 382, 420, 420, 458, 484, 532, 568, 647, 688, 724, 727, 777, 852, 942, 954], "ζ = 1/4*": [34, 47, 60, 80, 117, 128, 148, 155, 175, 189, 212, 227, 245, 259, 271, 280, 291, 310, 330, 361, 362, 374, 414, 422, 455, 483, 530, 566, 642, 690, 716, 732, 779, 851, 944, 952], "ζ = 1/2": [61, 65, 80, 91, 118, 125, 145, 154, 175, 178, 207, 230, 244, 250, 280, 284, 296, 321, 324, 357, 361, 369, 411, 420, 452, 482, 529, 563, 638, 691, 714, 733, 780, 850, 948, 948]}, "(0, ζ, 0)": {"ζ = 0": [0, 0, 0, 81, 121, 128, 146, 159, 183, 191, 216, 224, 243, 245, 251, 278, 297, 303, 321, 357, 369, 375, 415, 420, 465, 484, 534, 568, 591, 688, 724, 777, 789, 813, 954, 971], "ζ = 1/4*": [25, 45, 88, 100, 112, 123, 138, 148, 168, 188, 211, 230, 245, 247, 265, 271, 287, 300, 324, 336, 370, 379, 421, 427, 464, 482, 519, 569, 591, 703, 715, 760, 801, 813, 956, 969], "ζ = 1/2": [43, 75, 97, 100, 107, 130, 144, 160, 163, 166, 218, 222, 233, 253, 261, 287, 291, 301, 307, 327, 370, 378, 424, 436, 456, 484, 512, 566, 592, 706, 719, 745, 806, 812, 961, 966]}, "(0, 0, ζ)": {"ζ = 0": [0, 0, 0, 81, 121, 126, 146, 159, 184, 191, 216, 227, 245, 251, 251, 276, 296, 303, 310, 357, 369, 379, 420, 423, 455, 484, 508, 568, 613, 688, 715, 724, 777, 827, 954, 1013], "ζ = 1/4*": [29, 37, 75, 95, 119, 124, 144, 153, 183, 201, 205, 223, 247, 253, 254, 276, 296, 304, 316, 335, 373, 389, 415, 427, 455, 479, 507, 568, 612, 688, 710, 726, 784, 822, 955, 1008], "ζ = 1/2": [44, 59, 99, 112, 113, 128, 150, 154, 177, 184, 206, 218, 252, 258, 266, 276, 288, 303, 317, 324, 378, 392, 410, 431, 455, 473, 506, 568, 612, 688, 706, 727, 795, 811, 957, 1001]}}, "density_of_states": {"bin_width_cm-1": 100, "percent_of_modes": [9, 19, 20, 13, 11, 6, 3, 10, 3, 5, 0]}, "mean_frequency_cm-1": 385, "mean_frequency_by_element_cm-1": {"Cu": 208, "W": 196, "O": 476}, "debye_temperature_of_the_mean_frequency_K": 738, "widest_gap_cm-1": 78, "branch_groups": [{"branches": 24, "range_cm-1": [0, 442], "kinetic_energy_percent": {"O": 53, "Cu": 24, "W": 23}}, {"branches": 2, "range_cm-1": [450, 490], "kinetic_energy_percent": {"O": 92}}, {"branches": 2, "range_cm-1": [500, 571], "kinetic_energy_percent": {"O": 97}}, {"branches": 6, "range_cm-1": [589, 864], "kinetic_energy_percent": {"O": 94}}, {"branches": 2, "range_cm-1": [942, 1015], "kinetic_energy_percent": {"O": 95}}], "zero_point_energy_meV_per_atom": 71.6, "vibrational_free_energy_meV_per_atom": {"50 K": 71, "100 K": 70, "200 K": 60, "298 K": 43, "600 K": -44, "1000 K": -213}, "vibrational_entropy_J_per_K_mol_atoms": {"50 K": 1.6, "100 K": 5.3, "200 K": 13.2, "298 K": 19.8, "600 K": 34.4, "1000 K": 46.4}, "isochoric_heat_capacity_J_per_K_mol_atoms": {"50 K": 3.2, "100 K": 8.0, "200 K": 14.7, "298 K": 18.4, "600 K": 22.7, "1000 K": 24.1}, "isochoric_specific_heat_at_298_K_J_per_g_K": 0.355, "mean_on_site_force_constant_N_per_m": {"Cu": 204, "W": 810, "O": 271}, "rms_displacement_along_one_axis_at_298_K_Å": {"Cu": 0.083, "W": 0.071, "O": 0.093}, "rms_displacement_along_one_axis_at_0_K_Å": {"Cu": 0.041, "W": 0.029, "O": 0.057}, "rms_displacement_by_axis_at_298_K_Å": {"Cu": {"a": 0.096, "b": 0.078, "c": 0.077}, "W": {"a": 0.075, "b": 0.071, "c": 0.067}, "O": {"a": 0.1, "b": 0.092, "c": 0.088}}}, "measured": ["Measured: highest zone-centre phonon 906 cm⁻¹ (single crystal, Raman scattering).", "Measured: highest zone-centre phonon 905.9 cm⁻¹ (single crystal, Raman scattering).", "Measured: standard entropy 129 J/(mol K) (298 K)."], "ground_state": {"method": "r²SCAN", "program": "dft", "energy_above_hull_meV_per_atom": 46, "magnetic_order": "antiferromagnetic"}, "notes_on_the_results": {"notes": ["The zone's boundary is listed only where a wave doubles the cell. The softest mode there has 75% of its kinetic energy on W and 24% on O, and moves the atoms mostly along a.", "The forces are those of its calculated antiferromagnetic order at 0 K.", "The remaining notes are on the crystal's structure and ground state.", "Another structure of this formula, a measured one (COD 2101692) in space group P-1 too but with its atoms arranged differently, lies 41 meV per atom below the crystal.", "Without a U, the gap in r²SCAN of a compound with moments on an open d shell can be several times too narrow."]}, "run_times": {"this_property": ["r²SCAN single point, 163 runs (spin-polarised): from 22 s (24 atoms, 96 k-points) to 1.7 min (48 atoms, 48 k-points) on 16 vCPUs (AMD EPYC), summing to 2.4 h.", "PBEsol+U single point, 4 runs (24 atoms, spin-polarised): from 19 s (24 k-points, light settings) to 31 s (36 k-points) on 4 vCPUs (AMD EPYC), summing to 93 s.", "PBEsol+U single point (24 atoms, 144 k-points, spin-polarised): 49 s on 16 vCPUs (AMD EPYC).", "PBEsol+U search for the lowest filling of the orbitals, 2 runs (24 atoms, 12 k-points, spin-polarised, light settings): 18 to 37 s each on 4 vCPUs (AMD EPYC).", "PBEsol+U relaxation (24 atoms, 36 k-points, spin-polarised, 9 steps): 28 s on 16 vCPUs (AMD EPYC).", "PBEsol+U single point with band energies, 3 runs (24 atoms, 144 k-points, spin-polarised): from 32 s (bands at 15 k-points) to 63 s (bands at 131 k-points) on 16 vCPUs (AMD EPYC), summing to 2.2 min.", "PBEsol+U DFPT permittivity and Born charges with their ground state (24 atoms, 60 k-points, 144-point k-mesh for the field's response in a reduced basis, spin-polarised): 14 min on 16 vCPUs (AMD EPYC).", "phonopy, phonon spectrum and thermal properties from given force constants (12 atoms): 15 s on 4 vCPUs (Intel Xeon).", "phonopy, phonon density of states from given force constants (12 atoms): 8 s on 4 vCPUs (Intel Xeon).", "phonopy, phonon dispersion from given force constants (12 atoms): 1 s on 4 vCPUs (Intel Xeon).", "Together these used 43 vCPU-hours."]}}